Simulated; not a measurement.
{"formula": "CrNi12In3", "space_group": "P4/mmm", "property": "relaxed structure and formation energy", "method": {"name": "r²SCAN", "program": "dft", "known_error": "On magnetic metals in our tests, it missed measured formation enthalpies by 0.08 eV per atom and volumes by 2% on average. Its competing phases and elements may have used any of our builds. Put on one zero, their energies agreed within 0.13 meV per atom in nine of ten, but about one magnetic run in fifty ended in another state."}, "notes": ["The hull is built from a list of measured and predicted phases of these elements, in the same method. Most of those were relaxed by a learned potential and then loosely by DFT, which in a few left the potential's cell as it was.", "In our tests the cohesive energies of 22 transition metals missed by 0.4 eV per atom on average, and a compound carries its elements' errors in proportion.", "The states at the Fermi level are averaged over about 0.1 eV.", "A label such as Ni1 counts that element's sites, in the structure's order.", "Our list of phases has no other structure of this formula, so none was compared.", "r²SCAN puts the magnetic metals Cr, Fe and Co too low in energy beside many of their compounds, so one that has been made can seem unstable, most of all where that element is among its competing phases. In our tests, the formation energies of CoSb, Co₂P, Zr₂Co, HfCo₂, FeGe, FeSi and Cr₃Si lay about 0.1 to 0.2 eV per atom above measured ones, but those of Pt's alloys with Cr or Fe (CrPt₃, FePt, FePt₃ and Fe₃Pt) lay about as far below.", "r²SCAN can give a metal moments that are too large, or that the real one lacks, and can choose the wrong order."], "values": {"formation_energy_eV_per_atom": -0.025, "energy_above_hull_meV_per_atom": 59, "cohesive_energy_eV_per_atom": 4.18, "band_gap_eV": 0.0, "states_at_fermi_level_per_eV_per_atom": 0.81, "unenhanced_sommerfeld_coefficient_mJ_per_K2_per_mol_of_atoms": 1.9, "density_g_per_cm3": 9.37, "volume_Å3_per_atom": 12.19, "magnetic_order": "ferrimagnetic", "kind_of_order_is_decided_in_this_method": true, "net_moment_μB_per_formula_unit": 0.57, "dimensions_of_bonding": 3, "is_polar": false, "nearest_neighbours_Å": {"Cr–Ni": 2.47, "Ni–Ni": 2.47, "Ni–In": 2.59}, "neighbours": {"Cr": "12 Ni (8 at 2.47 and 4 at 2.59 Å) [cuboctahedron]", "Ni1": "8 Ni at 2.47 Å and 4 Cr at 2.59 Å [cuboctahedron]", "Ni2 and Ni3": "4 In at 2.59 Å and 8 Ni at 2.62 to 2.63 Å [cuboctahedron]", "Ni4": "2 Cr at 2.47 Å, 8 Ni (2 at 2.47, 4 at 2.59 and 2 at 2.63 Å) and 2 In at 2.64 Å [cuboctahedron]", "Ni5": "8 Ni (4 at 2.59 and 4 at 2.62 Å) and 4 In (2 at 2.61 and 2 at 2.62 Å) [cuboctahedron]", "In1 and In2": "12 Ni at 2.59 to 2.64 Å [cuboctahedron]"}, "shortest_distances_of_other_pairs_Å": {"Cr–In": 3.56, "Cr–Cr": 3.66, "In–In": 3.66}, "lowest_mixture_of_other_formulas": [{"formula": "Ni", "share_of_atoms": 0.562}, {"formula": "NiIn", "space_group": "P6/mmm", "share_of_atoms": 0.375, "formation_energy_eV_per_atom": -0.222, "structure_is_from": "the Materials Project"}, {"formula": "Cr", "share_of_atoms": 0.062}], "energy_above_that_mixture_meV_per_atom": 59}, "structure": {"cell": {"a": 3.657, "c": 14.585}, "sites": [["Cr", "1a", 0, 0, 0], ["Ni", "1c", 0.5, 0.5, 0], ["Ni", "1d", 0.5, 0.5, 0.5], ["Ni", "2h", 0.5, 0.5, 0.2429], ["Ni", "4i", 0, 0.5, 0.1138], ["Ni", "4i", 0, 0.5, 0.3718], ["In", "1b", 0, 0, 0.5], ["In", "2g", 0, 0, 0.2439]], "relaxed_in": "r²SCAN", "before_relaxation": {"source": "a guess, made by putting other elements into a structure that a learned potential had relaxed, and scaling its cell", "space_group": "P4/mmm", "cell": {"a": 3.648, "c": 14.589}, "sites": [["Cr", "1a", 0, 0, 0], ["Ni", "1c", 0.5, 0.5, 0], ["Ni", "1d", 0.5, 0.5, 0.5], ["Ni", "2h", 0.5, 0.5, 0.248], ["Ni", "4i", 0, 0.5, 0.1216], ["Ni", "4i", 0, 0.5, 0.3743], ["In", "1b", 0, 0, 0.5], ["In", "2g", 0, 0, 0.2504]]}}, "notes_on_the_results": {"notes": ["DFT reaches this structure both by itself and after a learned potential has taken the relaxation's first steps. No distortion of lower symmetry was looked for, except any that an order of spins or orbitals brings, so the crystal may be unstable against one.", "The formation energy is relative to antiferromagnetic bcc Cr, ferromagnetic fcc Ni and tetragonal In."]}, "run_times": {"relaxation_and_ground_state": ["The learned potential PET-OMat, first guess at the structure, which DFT may not use (16 atoms): 11 s on 4 vCPUs (AMD EPYC).", "r²SCAN single point (16 atoms, 50 k-points, spin-polarised): 9.3 min on 4 vCPUs (Intel Xeon).", "r²SCAN relaxation, 4 runs (spin-polarised): from 19 s (16 atoms, 72 k-points, 4 steps) to 42 s (32 atoms, 98 k-points, 4 steps) on 16 vCPUs (Intel Xeon), summing to 2.1 min.", "r²SCAN single point, 6 runs (16 atoms): from 17 s (196 k-points, light settings) to 45 s (256 k-points, spin-polarised, light settings) on 4 vCPUs (Intel Xeon), summing to 3.6 min.", "r²SCAN single point, 8 runs (spin-polarised): from 35 s (32 atoms, 100 k-points, light settings) to 2.2 min (32 atoms, 576 k-points) on 16 vCPUs (Intel Xeon), summing to 9.2 min.", "r²SCAN single point with band energies (16 atoms, 1,176 k-points, bands at 130 k-points, spin-polarised): 91 s on 16 vCPUs (Intel Xeon).", "Together these used 4.3 vCPU-hours."]}}